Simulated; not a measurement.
{"material": "amorphous ZrO₂ on monolayer MoS₂", "family": "amorphous insulators on monolayer channels", "design": {"channel": "MoS2", "host": "Zr", "guest": null, "share": 0.4, "nitrogen": 0}, "what": "one periodic stack of amorphous ZrO₂ and monolayer MoS₂, with two interfaces", "formula": "Mo12Zr37H8O78S24", "method": "A stack is periodic, with one perfect trigonal prismatic sheet of 12 formula units between the two faces of a film of the insulator. The film was melted and quenched alone by the learned potential PET-MAD, with every mass set to 25 u, and four hydrogens on each face, which extra anions balance (two H₂O in an oxide). Restraints kept it within 21 Å, the anions apart, and each hydrogen on an anion near its face. That potential, with D3's dispersion, laid the sheet on the film and set the stack's height. Then r²SCAN+rVV10 relaxed its atoms for up to about eight steps at Γ, and r²SCAN at one other k-point lined up the sheet and the film's middle by the potentials at their atoms. The insulator's edges are medians over 6 cells of the glass alone, which PET-MAD quenched and r²SCAN relaxed. They are from PBE0 with 1/ε∞ of exact exchange, in one snapshot of PET-MAD's zero-point and 300 K vibrations. The sheet is cut from the 2H crystal, as r²SCAN+rVV10 relaxes that. Its edges are the free sheet's in HSE06, each moved as spin–orbit coupling moves r²SCAN's. The code is our DFT code, but for the crystal, the spin–orbit shifts and the glass's ε∞, which are VASP's.", "check_against_measurements": {"summary": "This method failed its check, against 20 barriers for holes by photoemission on MoS₂ and WS₂ of one or more layers. A change of insulator was 1.31 eV off (root mean square), where 0.5 was allowed and predicting no change gives 1.28. The values were 1.0 eV off, and the worst, one each of TiO₂ and ZnO, 2.5 eV. Three changes of channel on silica were 0.95 eV off, against 0.57. Six conduction edges by internal photoemission were from 0.4 eV too low to 1.4 eV too high. These figures are from before hydrogen was tethered to the anions in the melt. The channel's gap, which the barrier for electrons subtracts, is unchecked, as are the density, the permittivity and the bonds.", "properties": {}}, "caveats": ["The barriers rest on the dipoles of the film's faces, which the potential and the assumed amount of hydrogen set, and the standard errors leave that out. The potential feels no long-range field, and nothing keeps a film unpolarised. So a stack's barriers are for the film's middle, between faces whose own can differ by 2 eV. An insulator that is grown on a sheet may meet it quite differently, and its screening of the sheet's gap isn't included.", "A stack has a gap if r²SCAN gives it over 0.3 eV at its one k-point. The others are averaged in, and the mean is unsound if they are the majority.", "By our own rule, a cell is partly crystallised if its cations' strongest Bragg peak is over half a perfect crystal's. Glassy ones have 0.15 to 0.4 of it, and some lie between.", "The hybrid's gaps of these glasses can miss those of real films by about 2 eV either way. Silica's is 9.9 eV against a measured 8.9 (Afanas'ev and Stesmans, 2000).", "The quick quench leaves defects in some films, such as molecules of water, or silicon with under four anions."], "against_photoemission": "In this design's mean, the barrier for holes is 1.17 eV below one group's measured value. In this design's estimate for four sheets, against channels of more than one layer, the barrier for holes is 0.57 eV above one group's measured value. Those two groups' measurements conflict by about 1.7 eV, once the calculated change with thickness is allowed for.", "this_stack": {"electron_barrier_ev": 2.077, "hole_barrier_ev": 1.282, "r2scan_gap_at_one_k_point_ev": 2.113}, "mean_of_all_stacks": {"electron_barrier_ev": 1.768, "hole_barrier_ev": 1.591, "percent_with_a_gap": 100.0}, "partly_crystallised": false, "strongest_bragg_peak_of_the_cations": 0.324, "closest_pair_across_without_hydrogen": {"atoms": "S–O", "angstrom": 2.95}, "hydrogens_on_no_anion": 0, "quench_ps": 13.8, "structure_from_learned_potential": {"lattice_angstrom": [[11.0, 0.0, 0.0], [-5.5, 9.526, 0.0], [0.0, 0.0, 23.857]], "sites_fractional": [["Mo", 0.157, 0.6636, 0.0575], ["S", 0.8224, 0.3323, 0.9946], ["S", 0.8236, 0.3304, 0.1234], ["Mo", 0.3231, 0.997, 0.0572], ["S", 0.9897, 0.6631, 0.9926], ["S", 0.991, 0.6656, 0.1229], ["Mo", 0.158, 0.163, 0.0573], ["S", 0.8239, 0.8302, 0.9917], ["S", 0.824, 0.831, 0.1222], ["Mo", 0.3247, 0.4963, 0.0573], ["S", 0.9917, 0.1647, 0.9922], ["S", 0.99, 0.1622, 0.1221], ["Mo", 0.4905, 0.8301, 0.0572], ["S", 0.1569, 0.4962, 0.9924], ["S", 0.1576, 0.4956, 0.1223], ["Mo", 0.4907, 0.3302, 0.0577], ["S", 0.1573, 0.9971, 0.9917], ["S", 0.1571, 0.9972, 0.1223], ["Mo", 0.6576, 0.6642, 0.0573], ["S", 0.3248, 0.3297, 0.9923], ["S", 0.3238, 0.3299, 0.1227], ["Mo", 0.8234, 0.9961, 0.0567], ["S", 0.4906, 0.6634, 0.992], ["S", 0.491, 0.6645, 0.1226], ["Mo", 0.6559, 0.1628, 0.0582], ["S", 0.3233, 0.8301, 0.9922], ["S", 0.3246, 0.8314, 0.1222], ["Mo", 0.8231, 0.4982, 0.0587], ["S", 0.4904, 0.1635, 0.9924], ["S", 0.4893, 0.1632, 0.1229], ["Mo", 0.9906, 0.8311, 0.0571], ["S", 0.6577, 0.4973, 0.9928], ["S", 0.6563, 0.498, 0.123], ["Mo", 0.9901, 0.3297, 0.0577], ["S", 0.6569, 0.9974, 0.992], ["S", 0.6573, 0.9958, 0.1224], ["O", 0.4405, 0.0954, 0.6885], ["Zr", 0.4402, 0.5906, 0.5572], ["O", 0.4011, 0.5239, 0.2649], ["O", 0.1659, 0.6259, 0.2368], ["O", 0.3154, 0.1551, 0.4637], ["O", 0.644, 0.744, 0.5922], ["Zr", 0.3458, 0.3199, 0.6888], ["Zr", 0.598, 0.8691, 0.6482], ["O", 0.9399, 0.8018, 0.8127], ["O", 0.2857, 0.4489, 0.7346], ["Zr", 0.1443, 0.1804, 0.4797], ["O", 0.8479, 0.5955, 0.606], ["Zr", 0.244, 0.6836, 0.6272], ["O", 0.9391, 0.9767, 0.7403], ["O", 0.6915, 0.3537, 0.5075], ["O", 0.2316, 0.5396, 0.5489], ["Zr", 0.7252, 0.3581, 0.4217], ["Zr", 0.9176, 0.1125, 0.6954], ["Zr", 0.3493, 0.7994, 0.7746], ["Zr", 0.6567, 0.1768, 0.6875], ["O", 0.4783, 0.9912, 0.7977], ["O", 0.5762, 0.0372, 0.6141], ["Zr", 0.1084, 0.0044, 0.7991], ["O", 0.8215, 0.656, 0.7223], ["O", 0.471, 0.652, 0.475], ["O", 0.8874, 0.2815, 0.8847], ["O", 0.2181, 0.678, 0.4527], ["Zr", 0.2355, 0.536, 0.2858], ["O", 0.4468, 0.3506, 0.771], ["O", 0.8279, 0.1346, 0.3593], ["Zr", 0.9139, 0.4588, 0.6265], ["O", 0.6673, 0.3529, 0.3406], ["O", 0.6327, 0.2678, 0.7558], ["Zr", 0.6725, 0.469, 0.7659], ["O", 0.8595, 0.5016, 0.7967], ["O", 0.239, 0.1317, 0.7326], ["O", 0.0292, 0.9554, 0.4963], ["O", 0.345, 0.2152, 0.3231], ["O", 0.4327, 0.6961, 0.8107], ["O", 0.7238, 0.9266, 0.8274], ["Zr", 0.3532, 0.9823, 0.4575], ["O", 0.3787, 0.2118, 0.5992], ["O", 0.2056, 0.4899, 0.3701], ["O", 0.939, 0.3467, 0.561], ["Zr", 0.6666, 0.0257, 0.423], ["O", 0.7105, 0.3001, 0.6164], ["Zr", 0.0396, 0.2525, 0.8544], ["O", 0.2943, 0.3399, 0.5248], ["O", 0.888, 0.3036, 0.6899], ["O", 0.4302, 0.7657, 0.5894], ["Zr", 0.09, 0.4437, 0.7317], ["O", 0.0334, 0.5965, 0.6919], ["Zr", 0.621, 0.5994, 0.4507], ["O", 0.3909, 0.7799, 0.6938], ["O", 0.8033, 0.2273, 0.4549], ["O", 0.2485, 0.9154, 0.5309], ["Zr", 0.564, 0.7007, 0.3021], ["Zr", 0.0469, 0.7924, 0.5659], ["O", 0.9209, 0.8528, 0.6025], ["O", 0.7874, 0.6005, 0.4106], ["O", 0.7088, 0.0035, 0.5074], ["O", 0.6717, 0.8603, 0.3719], ["O", 0.5776, 0.4611, 0.6801], ["O", 0.9493, 0.4637, 0.414], ["O", 0.6355, 0.3551, 0.8581], ["O", 0.5379, 0.3841, 0.4297], ["O", 0.9488, 0.8922, 0.3601], ["Zr", 0.5181, 0.3948, 0.3416], ["O", 0.1502, 0.6027, 0.7857], ["O", 0.0086, 0.2541, 0.7712], ["O", 0.2896, 0.0959, 0.8401], ["Zr", 0.3991, 0.5045, 0.8077], ["O", 0.114, 0.2291, 0.6593], ["O", 0.6652, 0.7675, 0.7023], ["O", 0.4571, 0.8806, 0.4291], ["O", 0.7212, 0.8653, 0.2624], ["O", 0.0551, 0.0645, 0.2808], ["O", 0.1965, 0.868, 0.7724], ["O", 0.6554, 0.5699, 0.2891], ["O", 0.1827, 0.9208, 0.4025], ["O", 0.2048, 0.849, 0.6306], ["O", 0.8092, 0.019, 0.6208], ["O", 0.0413, 0.3392, 0.2952], ["Zr", 0.4157, 0.1307, 0.7771], ["O", 0.3947, 0.7234, 0.3231], ["Zr", 0.9498, 0.7912, 0.4346], ["Zr", 0.4712, 0.295, 0.5209], ["O", 0.5713, 0.5121, 0.5306], ["Zr", 0.7641, 0.8058, 0.7808], ["O", 0.0718, 0.619, 0.5747], ["O", 0.2422, 0.3999, 0.8598], ["O", 0.5572, 0.1342, 0.4186], ["O", 0.3543, 0.4537, 0.6226], ["O", 0.016, 0.1466, 0.5465], ["O", 0.4956, 0.112, 0.5277], ["O", 0.506, 0.5747, 0.376], ["O", 0.6242, 0.6012, 0.8101], ["Zr", 0.3665, 0.671, 0.4088], ["Zr", 0.0052, 0.3223, 0.3909], ["Zr", 0.7196, 0.194, 0.5416], ["O", 0.1298, 0.4728, 0.6466], ["O", 0.0915, 0.3513, 0.4672], ["Zr", 0.0036, 0.6788, 0.7657], ["Zr", 0.1416, 0.3387, 0.5861], ["O", 0.0303, 0.0761, 0.8586], ["O", 0.6984, 0.0278, 0.7123], ["Zr", 0.8477, 0.939, 0.5464], ["Zr", 0.0664, 0.5295, 0.4944], ["Zr", 0.1683, 0.0657, 0.3533], ["O", 0.0934, 0.1703, 0.3956], ["Zr", 0.3835, 0.0322, 0.6055], ["O", 0.9896, 0.6809, 0.491], ["O", 0.7811, 0.7873, 0.4785], ["Zr", 0.7241, 0.6481, 0.6469], ["Zr", 0.8461, 0.9785, 0.322], ["H", 0.1628, 0.6867, 0.2076], ["H", 0.7506, 0.5935, 0.2973], ["H", 0.1007, 0.1416, 0.2549], ["H", 0.9631, 0.3159, 0.2708], ["H", 0.7271, 0.361, 0.856], ["H", 0.6525, 0.9529, 0.8233], ["H", 0.8036, 0.2161, 0.9038], ["H", 0.6392, 0.4067, 0.8914]]}, "structure_after_r2scan": {"lattice_angstrom": [[11.0, 0.0, 0.0], [-5.5, 9.526, 0.0], [0.0, 0.0, 23.857]], "sites_fractional": [["Mo", 0.1948, 0.7121, 0.0536], ["S", 0.8606, 0.3802, 0.9886], ["S", 0.862, 0.3788, 0.1195], ["Mo", 0.3606, 0.0447, 0.0538], ["S", 0.0277, 0.7118, 0.9882], ["S", 0.0286, 0.7134, 0.1191], ["Mo", 0.1961, 0.2122, 0.0531], ["S", 0.8609, 0.8779, 0.9873], ["S", 0.8612, 0.8795, 0.1187], ["Mo", 0.3613, 0.5448, 0.0536], ["S", 0.0296, 0.2134, 0.9878], ["S", 0.0281, 0.2118, 0.1182], ["Mo", 0.5277, 0.8784, 0.0537], ["S", 0.1952, 0.5462, 0.9878], ["S", 0.1946, 0.5452, 0.119], ["Mo", 0.5281, 0.3789, 0.0543], ["S", 0.195, 0.0448, 0.9875], ["S", 0.1943, 0.0457, 0.119], ["Mo", 0.6948, 0.7123, 0.0534], ["S", 0.3635, 0.3792, 0.9879], ["S", 0.3609, 0.3783, 0.1192], ["Mo", 0.8609, 0.0448, 0.0527], ["S", 0.5277, 0.7117, 0.9879], ["S", 0.5278, 0.7115, 0.1191], ["Mo", 0.6953, 0.2121, 0.054], ["S", 0.361, 0.8786, 0.9881], ["S", 0.3612, 0.8783, 0.1192], ["Mo", 0.8613, 0.5456, 0.0543], ["S", 0.5279, 0.2118, 0.989], ["S", 0.5277, 0.2114, 0.1194], ["Mo", 0.0279, 0.8795, 0.0532], ["S", 0.6948, 0.5448, 0.9883], ["S", 0.6946, 0.5462, 0.1194], ["Mo", 0.028, 0.3797, 0.0533], ["S", 0.6932, 0.0448, 0.9881], ["S", 0.6955, 0.0448, 0.119], ["O", 0.4417, 0.0847, 0.6912], ["Zr", 0.4423, 0.58, 0.5557], ["O", 0.3305, 0.5182, 0.2455], ["O", 0.0946, 0.6318, 0.2547], ["O", 0.3179, 0.1515, 0.4694], ["O", 0.6447, 0.7322, 0.5943], ["Zr", 0.3457, 0.3217, 0.6914], ["Zr", 0.5985, 0.8596, 0.6493], ["O", 0.9381, 0.7986, 0.8181], ["O", 0.2859, 0.4487, 0.7374], ["Zr", 0.145, 0.1734, 0.4824], ["O", 0.8491, 0.5889, 0.6097], ["Zr", 0.2527, 0.6774, 0.6242], ["O", 0.9412, 0.9701, 0.7427], ["O", 0.693, 0.3463, 0.5091], ["O", 0.2318, 0.5339, 0.5499], ["Zr", 0.7248, 0.351, 0.4237], ["Zr", 0.9169, 0.1038, 0.6966], ["Zr", 0.3431, 0.7938, 0.7738], ["Zr", 0.6578, 0.1674, 0.6888], ["O", 0.4771, 0.9851, 0.7959], ["O", 0.5765, 0.0285, 0.6161], ["Zr", 0.1124, 0.9962, 0.7994], ["O", 0.8201, 0.6517, 0.7285], ["O", 0.4568, 0.6286, 0.4712], ["O", 0.8532, 0.2315, 0.8848], ["O", 0.2114, 0.6608, 0.4515], ["Zr", 0.1874, 0.536, 0.2872], ["O", 0.4434, 0.3521, 0.7735], ["O", 0.8165, 0.1021, 0.3632], ["Zr", 0.9136, 0.451, 0.6292], ["O", 0.6672, 0.3386, 0.3415], ["O", 0.6403, 0.2751, 0.7522], ["Zr", 0.6649, 0.4679, 0.7683], ["O", 0.8358, 0.5004, 0.813], ["O", 0.2465, 0.1291, 0.7347], ["O", 0.0256, 0.9448, 0.4992], ["O", 0.3308, 0.1815, 0.3247], ["O", 0.4254, 0.6947, 0.8137], ["O", 0.7236, 0.9283, 0.8298], ["Zr", 0.3504, 0.9797, 0.4594], ["O", 0.3829, 0.2081, 0.6017], ["O", 0.1908, 0.4762, 0.3687], ["O", 0.9404, 0.3375, 0.5623], ["Zr", 0.6579, 0.0098, 0.4274], ["O", 0.7111, 0.2922, 0.6178], ["Zr", 0.0313, 0.2395, 0.8578], ["O", 0.295, 0.3353, 0.5281], ["O", 0.8884, 0.2859, 0.6891], ["O", 0.4368, 0.7597, 0.5869], ["Zr", 0.0856, 0.433, 0.7337], ["O", 0.9964, 0.5592, 0.7028], ["Zr", 0.6167, 0.5942, 0.4444], ["O", 0.389, 0.7678, 0.6934], ["O", 0.8002, 0.2149, 0.4558], ["O", 0.2488, 0.908, 0.5334], ["Zr", 0.5079, 0.6419, 0.2881], ["Zr", 0.0477, 0.784, 0.569], ["O", 0.9221, 0.8452, 0.6056], ["O", 0.7863, 0.5876, 0.4126], ["O", 0.7088, 0.9941, 0.5107], ["O", 0.6486, 0.8294, 0.384], ["O", 0.576, 0.4621, 0.682], ["O", 0.9455, 0.4497, 0.4168], ["O", 0.5866, 0.2908, 0.8534], ["O", 0.5353, 0.3756, 0.4298], ["O", 0.9312, 0.8661, 0.3614], ["Zr", 0.5046, 0.3581, 0.3429], ["O", 0.1426, 0.59, 0.7892], ["O", 0.0058, 0.2455, 0.7741], ["O", 0.2924, 0.085, 0.8415], ["Zr", 0.3933, 0.5033, 0.8122], ["O", 0.117, 0.2282, 0.6624], ["O", 0.6674, 0.7638, 0.7053], ["O", 0.4457, 0.87, 0.4304], ["O", 0.6818, 0.8127, 0.2651], ["O", 0.0145, 0.0501, 0.2846], ["O", 0.1848, 0.8513, 0.7746], ["O", 0.5703, 0.488, 0.2697], ["O", 0.1719, 0.9157, 0.406], ["O", 0.2061, 0.8381, 0.6329], ["O", 0.8092, 0.0081, 0.6224], ["O", 0.0045, 0.3326, 0.2991], ["Zr", 0.4245, 0.1346, 0.7795], ["O", 0.3747, 0.7065, 0.3206], ["Zr", 0.9474, 0.7794, 0.4381], ["Zr", 0.4742, 0.2919, 0.5232], ["O", 0.5741, 0.5091, 0.526], ["Zr", 0.7666, 0.8038, 0.785], ["O", 0.0704, 0.6099, 0.5773], ["O", 0.2328, 0.3953, 0.8628], ["O", 0.5535, 0.1261, 0.4216], ["O", 0.3545, 0.4528, 0.6239], ["O", 0.0191, 0.1386, 0.5499], ["O", 0.4966, 0.1054, 0.5303], ["O", 0.4923, 0.5469, 0.3651], ["O", 0.6183, 0.6009, 0.8137], ["Zr", 0.3603, 0.6619, 0.4064], ["Zr", 0.9945, 0.3009, 0.3935], ["Zr", 0.7198, 0.1859, 0.5438], ["O", 0.1289, 0.4723, 0.649], ["O", 0.0903, 0.3387, 0.4684], ["Zr", 0.9916, 0.6597, 0.7757], ["Zr", 0.1408, 0.3334, 0.588], ["O", 0.0343, 0.0703, 0.859], ["O", 0.6983, 0.018, 0.714], ["Zr", 0.8477, 0.9282, 0.5481], ["Zr", 0.0628, 0.518, 0.4958], ["Zr", 0.143, 0.0426, 0.3505], ["O", 0.0921, 0.1573, 0.3982], ["Zr", 0.3844, 0.0271, 0.6081], ["O", 0.9888, 0.6704, 0.4939], ["O", 0.7761, 0.7742, 0.4799], ["Zr", 0.7301, 0.6474, 0.6507], ["Zr", 0.8043, 0.9278, 0.3273], ["H", 0.0761, 0.6763, 0.2239], ["H", 0.6545, 0.504, 0.2508], ["H", 0.0468, 0.1347, 0.2628], ["H", 0.9161, 0.2981, 0.2801], ["H", 0.6865, 0.3196, 0.8556], ["H", 0.6432, 0.9392, 0.8214], ["H", 0.7701, 0.1403, 0.8799], ["H", 0.552, 0.2812, 0.8917]]}, "definitions": "The barrier for holes is the channel's valence edge less the insulator's, and that for electrons is the insulator's conduction edge less the channel's. By our own rule, the glass's valence edge passes over one filled level for every 20 anions, which in oxides usually puts it 0.2 to 0.7 eV under the highest, and with nitrogen can put it further. Its conduction edge passes over up to as many empty levels that are spread over fewer than ten atoms.", "run_times": ["r²SCAN and HSE06 on the channel in our DFT code, 2 runs (3 to 12 atoms): 8 to 30 s each on 16 vCPUs (AMD EPYC, Intel Xeon).", "melt, quench and vibrations of the glass with PET-MAD, 6 runs (99 atoms): 888 to 1,535 s each on 4 vCPUs (AMD EPYC, Intel Xeon).", "r²SCAN relaxation of the glass in our DFT code, 6 runs (99 atoms): 70 to 394 s each on 16 vCPUs (AMD EPYC, Intel Xeon).", "levels of the glass in our DFT code, once with HSE06 and twice with dielectric-dependent PBE0, 6 runs (99 atoms): 195 to 486 s each on 16 vCPUs (AMD EPYC, Intel Xeon).", "melt and quench of the film with PET-MAD, 16 runs (123 atoms): 1,994 to 2,267 s each on 4 vCPUs (AMD EPYC).", "relaxation of the sheet on the film with PET-MAD and D3, 16 runs (159 atoms): 341 to 618 s each on 4 vCPUs (AMD EPYC).", "r²SCAN+rVV10 relaxation of the stack in our DFT code, 16 runs (159 atoms): 67 to 252 s each on 16 vCPUs (AMD EPYC, Intel Xeon)."]}